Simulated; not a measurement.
{"formula": "Nb3VS6", "space_group": "P6_322", "property": "relaxed structure and formation energy", "method": {"name": "r²SCAN", "program": "dft", "known_error": "On magnetic metals in our tests, it missed measured formation enthalpies by 0.08 eV per atom and volumes by 2% on average. Its competing phases and elements may have used one too. Put on one zero, their energies agreed within 0.13 meV per atom in nine of ten, but about one magnetic run in fifty ended in another state."}, "notes": ["A learned potential took the relaxation's first steps, and DFT finished it. No distortion of lower symmetry was looked for, except any that an order of spins or orbitals brings, so the crystal may be unstable against one.", "The hull is built from a list of measured and predicted phases of these elements, in the same method. Most of those were relaxed by a learned potential and then loosely by DFT, which in a few left the potential's cell as it was.", "In our tests the cohesive energies of 22 transition metals missed by 0.4 eV per atom on average, and a compound carries its elements' errors in proportion.", "A label such as Nb1 counts that element's sites, in the structure's order.", "The formation energy is relative to bcc Nb, bcc V and orthorhombic S₈.", "Our list of phases has no other structure of this formula, so none was compared.", "r²SCAN can give a metal moments that are too large, or that the real one lacks, and can choose the wrong order."], "caution": "Some of these results are doubtful; see the notes after them.", "structure": {"cell": {"a": 5.8, "c": 12.218}, "sites": [["Nb", "2a", 0, 0, 0], ["Nb", "4f", "1/3", "2/3", 0.5024], ["V", "2c", "1/3", "2/3", 0.25], ["S", "12i", 0.0032, 0.3346, 0.372]], "relaxed_in": "r²SCAN", "before_relaxation": {"source": "a calculated one from the Materials Project", "space_group": "P6_322", "cell": {"a": 5.82, "c": 12.239}, "sites": [["Nb", "2a", 0, 0, 0], ["Nb", "4f", "1/3", "2/3", 0.5023], ["V", "2c", "1/3", "2/3", 0.25], ["S", "12i", 0.0029, 0.3343, 0.3716]]}}, "values": {"formation_energy_eV_per_atom": -1.408, "energy_above_hull_meV_per_atom": 0, "cohesive_energy_eV_per_atom": 5.58, "band_gap_eV": 0.0, "states_at_fermi_level_per_eV_per_atom": 0.04, "unenhanced_sommerfeld_coefficient_mJ_per_K2_per_mol_of_atoms": 0.08, "density_g_per_cm3": 4.87, "volume_Å3_per_atom": 17.8, "magnetic_order": "antiferromagnetic", "kind_of_order_is_decided_in_this_method": false, "net_moment_μB_per_formula_unit": 0.0, "dimensions_of_bonding": 3, "is_polar": false, "nearest_neighbours_Å": {"V–S": 2.43, "Nb–S": 2.48}, "neighbours": {"Nb1": "6 S at 2.48 Å and 6 Nb at 3.35 Å [NbS₆ trigonal prism]", "Nb2": "6 S (3 at 2.48 and 3 at 2.49 Å), 1 V at 3.08 Å and 6 Nb at 3.35 Å [NbS₆ trigonal prism]", "V": "6 S at 2.43 Å and 2 Nb at 3.08 Å [VS₆ octahedron, angles 86 to 94°]", "S": "1 V at 2.43 Å and 3 Nb (2 at 2.48 and 1 at 2.49 Å)"}, "lowest_mixture_of_other_formulas": [{"formula": "Nb4VS8", "space_group": "P6_3/mmc", "share_of_atoms": 0.65, "formation_energy_eV_per_atom": -1.371, "structure_is_from": "the Materials Project"}, {"formula": "Nb2S3", "space_group": "P6_322", "share_of_atoms": 0.25, "formation_energy_eV_per_atom": -1.341, "structure_is_from": "our own calculations"}, {"formula": "VS", "space_group": "P6_3/mmc", "share_of_atoms": 0.1, "formation_energy_eV_per_atom": -1.319, "structure_is_from": "the Materials Project"}], "energy_above_that_mixture_meV_per_atom": -49}, "measured": ["The measured magnetic order of its V atoms is antiferromagnetic, in an A-type pattern, slightly canted out of plane (quoted by Edwards et al., Chemistry of Materials, 2024).", "The measured direction of the moments is in the basal plane (quoted by Wei et al., ACS Organic & Inorganic Au, 2024).", "A real order can be non-collinear, or repeat over a longer distance than any of the few arrangements that are calculated."], "notes_on_the_results": {"notes": ["The states at the Fermi level are averaged over about 0.1 eV. Its bands overlap so little that this average may be what gives it most of them, so they and the Sommerfeld coefficient are only rough.", "Through its 6 S, Nb1 shares edges with 6 Nb, and corners with 6 V. Through its 6 S, Nb2 shares a face with 1 V, edges with 6 Nb, and corners with 3 V. Through its 6 S, V shares faces with 2 Nb, and corners with 12 Nb.", "The relaxed crystal is itself among the listed phases, one from the Materials Project, and the Materials Project or the COD lists a sample in its space group.", "The magnetic order is undecided, since the lowest states are too close to rank with confidence.", "It has no gap, as the valence and conduction bands overlap, by at least 0.10 eV.", "Its bands, in r²SCAN, touch or overlap only slightly, and that functional can close a real gap."]}, "run_times": {"relaxation_and_ground_state": ["r²SCAN single point, 2 runs (20 atoms): 16 s (196 k-points, light settings) and 18 s (32 k-points, spin-polarised) on 4 vCPUs (AMD EPYC).", "r²SCAN single point, 9 runs (spin-polarised): from 10 s (20 atoms, 196 k-points, light settings) to 55 s (40 atoms, 96 k-points, light settings) on 16 vCPUs (AMD EPYC), summing to 4.4 min.", "r²SCAN relaxation (20 atoms, 147 k-points, spin-polarised, 6 steps): 26 s on 16 vCPUs (AMD EPYC).", "r²SCAN single point with band energies, 3 runs (20 atoms, 324 k-points, spin-polarised): from 62 s (bands at 100 k-points) to 63 s (bands at 15 k-points) on 16 vCPUs, summing to 3.1 min.", "Together these used 2.2 vCPU-hours."]}}